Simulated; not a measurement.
{"formula": "LaCuSnS3", "space_group": "Pnma", "property": "band gap", "method": {"name": "HSE06, without phonons or spin–orbit coupling, but for the values that name the coupling", "program": "dft", "known_error": "In our tests on 80 compounds of Cu or Ag, HSE06 missed the measured gap by 0.35 eV on average, and was usually too narrow."}, "notes": ["The change that spin–orbit coupling makes to the gap is from HSE06 made self-consistent with it.", "Coordinates of k are in the reciprocal axes of the conventional cell."], "structure": {"cell": {"a": 8.079, "b": 4.129, "c": 15.997}, "sites": [["La", "4c", 0.2385, 0.25, 0.0411], ["Cu", "4c", 0.1267, 0.25, 0.3703], ["Sn", "4c", 0.0984, 0.25, 0.7643], ["S", "4c", 0.0118, 0.25, 0.6004], ["S", "4c", 0.194, 0.25, 0.2253], ["S", "4c", 0.3764, 0.25, 0.4373]], "relaxed_in": "r²SCAN", "starting_structure": "a calculated one from the Open Quantum Materials Database"}, "values": {"band_gap_eV": 1.47, "gap_type": "direct", "valence_top_at": "Γ", "conduction_bottom_at": "Γ", "least_direct_gap_eV": 1.47, "band_gap_with_spin_orbit_eV": 1.43, "least_direct_gap_with_spin_orbit_eV": 1.43}, "ground_state": {"method": "r²SCAN", "program": "dft", "energy_above_hull_meV_per_atom": 48, "band_gap_eV": 1.18, "band_gap_with_spin_orbit_eV": 1.14, "magnetic_order": "none"}, "notes_on_the_results": {"notes": ["The conduction bands are as low at the zone-boundary point k = (0, 0, 0.5), to within 0.01 eV."]}, "run_times": {"this_property": ["HSE06 single point with band energies (24 atoms, 30 k-points, bands at 5 k-points): 36 s on 32 vCPUs (AMD EPYC).", "HSE06 single point with band energies (24 atoms, 8 k-points, bands at 1 k-point): 21 s on 16 vCPUs (AMD EPYC).", "HSE06+SOC single point with band energies (24 atoms, 8 k-points, bands at 1 k-point): 76 s on 32 vCPUs (AMD EPYC).", "Together these used 65 vCPU-minutes."]}}